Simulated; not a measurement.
{"formula": "CaCdSn", "space_group": "P-62m", "property": "Bader charges", "method": {"name": "r²SCAN, with Bader's analysis of the density", "program": "our DFT code", "known_error": "In our tests on over 100 crystals, our DFT code's and VASP's mean charges of an element differed by 0.01 e in the median, and by about 0.3 e at most, in perchlorates, where our DFT code's match a calculation with all the electrons."}, "notes": ["Sites are numbered by element in the order of the structure's list, and are given only where an element's atoms differ by 0.05 e or more.", "A Bader charge is not an oxidation state: in a salt it's usually smaller, and in an alloy it also counts how the atoms share the space.", "Our own script averages the atoms' charges, and gives any maximum of the density on a bond between two like atoms of a non-metal or metalloid to those atoms.", "Electrons between the atoms, as in an electride, count as an atom's unless the density has a maximum there.", "The values leave out spin–orbit coupling.", "The remaining notes are on the crystal's structure and ground state.", "A real form can lie above another if it is made at high pressure or temperature. DFT can also misrank two forms, as r²SCAN puts rutile above anatase, and hcp Co above bcc."], "caution": "The crystal's structure or ground state is in some doubt; see the notes after the results.", "structure": {"cell": {"a": 7.664, "c": 4.686}, "sites": [["Ca", "3f", 0.4251, 0, 0], ["Cd", "3g", 0.7478, 0, 0.5], ["Sn", "1a", 0, 0, 0], ["Sn", "2d", "1/3", "2/3", 0.5]], "relaxed_in": "r²SCAN", "starting_structure": "a calculated one from the Materials Project"}, "values": {"mean_charges_e": {"Ca": 1.37, "Cd": -0.14, "Sn": -1.23}, "charges_of_unlike_sites_e": {"Sn1": -0.98, "Sn2": -1.36}, "mean_basin_volumes_Å3": {"Ca": 15.4, "Cd": 26.1, "Sn": 37.9}}, "ground_state": {"method": "r²SCAN", "program": "our DFT code", "energy_above_hull_meV_per_atom": 14, "magnetic_order": "none"}, "notes_on_the_results": {"notes": ["The remaining notes are on the crystal's structure and ground state.", "The crystal lies 14 meV per atom above another structure of this formula, one built by analogy with a form of CaHgSn, in space group P6_3mc."]}, "run_times": {"this_property": ["Our DFT code, r²SCAN single point with Bader charges (9 atoms, 539 k-points): 35 s on 4 vCPUs (AMD EPYC)."]}}